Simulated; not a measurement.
{"formula": "Y12Ni5Al", "space_group": "Immm", "property": "magnetic ground state among collinear orders", "method": {"name": "r²SCAN", "program": "dft", "known_error": "On metals of V to Ni other than oxides and halides in our tests, it told rightly whether a magnet has a net moment or is an antiferromagnet in 82 of 96, made strong magnets' net moments 14% too large on average, and gave moments to 13 of 22 that have no magnetic order. Its competing phases and elements may have used any of our builds. Put on one zero, their energies agreed within 0.13 meV per atom in nine of ten, but about one magnetic run in fifty ended in another state."}, "values": {"magnetic_order": "none", "kind_of_order_is_decided_in_this_method": true, "net_moment_μB_per_formula_unit": 0.0}, "structure": {"cell": {"a": 9.364, "b": 9.608, "c": 9.852}, "sites": [["Y", "8l", 0, 0.1902, 0.2118], ["Y", "8m", 0.3042, 0, 0.3249], ["Y", "8n", 0.2974, 0.183, 0], ["Ni", "2a", 0, 0, 0], ["Ni", "4g", 0, 0.3649, 0], ["Ni", "4j", 0.5, 0, 0.1236], ["Al", "2c", 0.5, 0.5, 0]], "relaxed_in": "r²SCAN", "starting_structure": "a calculated one from the Alexandria database"}, "ground_state": {"method": "r²SCAN", "program": "dft", "energy_above_hull_meV_per_atom": 0}, "notes_on_the_results": {"notes": ["No lower state came from starting with parallel or opposed spins."]}}